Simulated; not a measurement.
{"formula": "CaNiCoO(PO4)2", "space_group": "Pm", "property": "orbital make-up of the electronic states", "method": {"name": "r²SCAN+U (U = 2.4 eV on Ni and 2.3 eV on Co), with Löwdin's projections of the states", "program": "our DFT code", "known_error": "In our tests on eleven compounds of Cr to Ni, VASP's U, which acts on other orbitals than our DFT code's, gave the d states 1 to 9 points more of the valence edge, in one made the lowest empty state another band's, and moved the d states' centre up by up to 0.4 eV and the anion's p down by up to 0.6 in the five where those were compared, while another choice of orbitals often changes a share by 10 to 60% of itself."}, "notes": ["Our DFT code projects the states on free atoms' orbitals, made orthogonal by Löwdin's method, and our own script averages over energy, so counts and shares are approximate.", "A shell's centre is the mean energy of the middle 80% of its filled states, over all its element's atoms, and its marks are the means around their 10% and 90% points. Its count includes its share of the bonds, so a formally empty shell has one too.", "What a shell has below the lowest energy that is counted, as in the 2s bands of N, O and F, is left out, so its count can be short.", "Energies are from the valence-band top, and states are counted down to −12 eV. A shell may have gaps between its marks, so its centre is a mean and needn't be a level. Weight in a distant band can pull a mark far out, and the centre too.", "The U lowers the filled states of the shell that it acts on and raises the empty ones, so these figures depend on its size.", "The shares of the highest filled and the lowest empty state are means over any states that are degenerate with them. Those within 0.3 eV can differ, since a flatter band nearby can outweigh that state.", "The rest of the states lies in shells that aren't named, such as most elements' outer s, or in no orbital, as between the atoms. Most metals' empty p shells aren't projected on, so their neighbours' counts and shares take in part of that weight.", "The empty d shell of Ca is projected on for the shares, and not for the counts.", "The d shell of Ca is wide enough to take in part of the neighbours' states, so its weight in the filled states can be too high.", "The remaining notes are on the crystal's structure and ground state.", "In our tests on oxides, the gap in r²SCAN with a U missed measured ones by 0.5 eV on average, and was about as often too wide as too narrow.", "r²SCAN+U can choose the wrong magnetic order, or give one to a crystal that really has none."], "caution": "The crystal's structure or ground state is in some doubt; see the notes after the results.", "values": {"filled_shells": {"Ni 3d": {"electrons_per_atom": 8.1, "centre_eV": -2.84, "lower_mark_eV": -5.5, "upper_mark_eV": -1.1}, "Co 3d": {"electrons_per_atom": 6.8, "centre_eV": -4.83, "lower_mark_eV": -7.3, "upper_mark_eV": -1.4}, "P 3p": {"electrons_per_atom": 1.0, "centre_eV": -5.38, "lower_mark_eV": -6.9, "upper_mark_eV": -2.7}, "O 2p": {"electrons_per_atom": 5.1, "centre_eV": -3.25, "lower_mark_eV": -6.7, "upper_mark_eV": -0.8}}, "shares_within_0.3_eV_of_the_valence_band_top_percent": {"O 2p": 80, "Ni 3d": 10, "Co 3d": 7, "Ca 3d": 1, "the rest": 2}, "shares_within_0.3_eV_of_the_conduction_band_bottom_percent": {"O 2p": 63, "Co 3d": 21, "Ni 3d": 10, "the rest": 4}, "shares_of_the_highest_filled_state_percent": {"O 2p": 77, "Ni 3d": 19, "Co 3d": 1, "the rest": 2}, "shares_of_the_lowest_empty_state_percent": {"O 2p": 60, "Co 3d": 20, "Ni 3d": 15, "the rest": 4}, "other_spins_edge_below_the_valence_band_top_eV": 0.2, "other_spins_edge_above_the_conduction_band_bottom_eV": 0.07, "top_and_bottom_have_opposite_spins": false}, "structure": {"cell": {"a": 7.298, "b": 6.409, "c": 14.032, "beta": 90.81}, "sites": [["Ca", "1a", 0, 0, 0], ["Ca", "1a", 0.2457, 0, 0.4935], ["Ca", "1b", 0.4911, 0.5, 0.0623], ["Ca", "1b", 0.7478, 0.5, 0.5547], ["Ni", "2c", 0.3701, 0.2504, 0.2776], ["Ni", "2c", 0.8666, 0.2502, 0.7752], ["Co", "1a", 0.5134, 0, 0.8988], ["Co", "1a", 0.7133, 0, 0.3947], ["Co", "1b", 0.0274, 0.5, 0.1577], ["Co", "1b", 0.2082, 0.5, 0.6599], ["P", "1a", 0.0151, 0, 0.215], ["P", "1a", 0.2263, 0, 0.7116], ["P", "1a", 0.4833, 0, 0.0857], ["P", "1a", 0.7584, 0, 0.5814], ["P", "1b", 0.2654, 0.5, 0.4702], ["P", "1b", 0.5085, 0.5, 0.8413], ["P", "1b", 0.7267, 0.5, 0.3381], ["P", "1b", 0.9777, 0.5, 0.9701], ["O", "1a", 0.0497, 0, 0.7713], ["O", "1a", 0.2009, 0, 0.2691], ["O", "1a", 0.3271, 0, 0.008], ["O", "1a", 0.3946, 0, 0.7761], ["O", "1a", 0.5104, 0, 0.3378], ["O", "1a", 0.5777, 0, 0.5232], ["O", "1a", 0.658, 0, 0.0229], ["O", "1a", 0.73, 0, 0.8208], ["O", "1a", 0.8617, 0, 0.2848], ["O", "1a", 0.9003, 0, 0.4981], ["O", "1b", -0.0073, 0.5, 0.7223], ["O", "1b", 0.0879, 0.5, 0.5318], ["O", "1b", 0.1601, 0.5, 0.0273], ["O", "1b", 0.2318, 0.5, 0.214], ["O", "1b", 0.3465, 0.5, 0.7731], ["O", "1b", 0.4189, 0.5, 0.5468], ["O", "1b", 0.5394, 0.5, 0.2853], ["O", "1b", 0.6876, 0.5, 0.7854], ["O", "1b", 0.8379, 0.5, 0.0543], ["O", "1b", 0.8768, 0.5, 0.266], ["O", "2c", 0.0095, 0.1871, 0.1453], ["O", "2c", 0.2262, 0.1881, 0.6435], ["O", "2c", 0.2675, 0.3034, 0.4085], ["O", "2c", 0.4759, 0.1968, 0.1464], ["O", "2c", 0.5048, 0.3106, 0.9098], ["O", "2c", 0.7349, 0.3128, 0.4073], ["O", "2c", 0.7776, 0.1969, 0.6415], ["O", "2c", 0.9568, 0.3022, 0.9104]], "relaxed_in": "r²SCAN+U (U = 2.4 eV on Ni and 2.3 eV on Co)", "starting_structure": "a calculated one from the Materials Project"}, "ground_state": {"method": "r²SCAN+U", "program": "our DFT code", "energy_above_hull_meV_per_atom": 73, "magnetic_order": "ferrimagnetic", "kind_of_order_is_decided_in_this_method": false}, "notes_on_the_results": {"notes": ["The remaining notes are on the crystal's structure and ground state.", "Started from a learned potential's guess instead, DFT relaxes the crystal into another form, with space group Pnma and 11.66 Å³ per atom, which is 9 meV per atom lower, and which the energy above the hull doesn't count.", "The magnetic order is undecided, since the lowest states are too close to rank with confidence.", "The electrons with a U may settle in several states, and this is the lowest that a search found in this cell."]}, "run_times": {"this_property": ["Our DFT code, r²SCAN+U single point with density of states, 2 runs (56 atoms, 60 k-points, 288-point k-mesh for the density of states, spin-polarised): 28 to 31 min each on 16 vCPUs (Intel Xeon).", "Of these, the runs added for the analysis of the shells (methods run: r²SCAN+U) used 8.3 vCPU-hours.", "Of these, the runs added for the analysis of the band edges (methods run: r²SCAN+U) used 7.5 vCPU-hours.", "A calculation may also rest on runs that weren't added for it."]}}